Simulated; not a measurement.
{"material": "Ge₀.₉₃₇₅Sn₀.₀₆₂₅/Si₀.₅Ge₀.₄₃₇₅Sn₀.₀₆₂₅ on Si₀.₂₅Ge₀.₇₅(001)", "family": "junctions of silicon, germanium and tin", "design": {"substrate": "Si0.25Ge0.75", "face": "001", "first": "Ge0.9375Sn0.0625", "second": "Si0.5Ge0.4375Sn0.0625"}, "junction": "Ge₀.₉₃₇₅Sn₀.₀₆₂₅/Si₀.₅Ge₀.₄₃₇₅Sn₀.₀₆₂₅ on Si₀.₂₅Ge₀.₇₅(001)", "substrate": "Si0.25Ge0.75", "face": "001", "method": "VASP. Each layer is strained to the substrate's lattice and relaxed in r²SCAN+rVV10. Its band edges are HSE06's, plus the shift that spin–orbit coupling gives the valence edge in r²SCAN. A superlattice of the two, relaxed in r²SCAN, lines them up. An alloy's conduction edge is the centre of its lowest unfolded valley. Its valence edge comes from the centre of its cell's three top levels, split again by the standard three-band formula, with its parents' calculated splitting under this strain and the cell's own strength of spin–orbit coupling.", "check_against_measurements": {"summary": "Against 19 measured junctions on (001), the barrier for holes missed by 0.10 eV on average, which passed narrowly. Most were measured by only one laboratory each, 17 have pure silicon as one side, and only three differ in tin, by up to 10%. The four barriers for electrons all join silicon to alloys with at most 35% germanium, so those in germanium-rich or tin alloys are unchecked, as are junctions of germanium with its tin alloys, the (110) face and the gaps.", "properties": {"barrier for holes": {"bar": "met", "least_change_taken_as_resolved": "0.2 eV"}, "barrier for electrons": {"bar": "missed, with only four measured junctions against the six needed, though those were 0.05 eV off on average", "least_change_taken_as_resolved": "0.2 eV"}}}, "limits": "The atoms are at rest and the interfaces abrupt. Each layer is taken as coherent and uniform, whether or not it could be grown so. This method's gaps are mostly too small, by up to about 0.3 eV in cubic III–V compounds, 0.5 in cubic II–VI ones and 0.9 in ZnO, so it can close a narrow gap that is really open. Against the centre of the top levels in cells of 256 atoms, in r²SCAN without spin–orbit coupling, an alloy's valence edge was mostly within 0.04 eV, but up to 0.12 too low in alloys of very unlike anions, whose highest, partly localised level lay up to 0.18 above it. The small cell also mixes the valleys, so the conduction edge can lie 0.3 eV above the cell's lowest level, and is then uncertain by about 0.1.", "definition": "A barrier is the step in energy that a carrier meets in passing from the first layer into the second, as the mean of the superlattice's two interfaces. For electrons it is the second layer's conduction edge less the first's, and for holes the first layer's valence edge less the second's.", "barriers_eV": {"HSE06": {"electrons": -0.14, "holes": 0.481}, "HSE06 with spin–orbit coupling": {"electrons": -0.14, "holes": 0.515}}, "alignment_as_calculated": "of type II, with electrons in the second layer and holes in the first, whose edges lie 0.38 eV apart, though its smaller barrier is near enough to zero for the method's error to change the type", "first_layer": {"material": "Ge0.9375Sn0.0625", "cell": "one special quasirandom structure of 32 atoms", "unstrained_a_by_Vegards_law_A": 5.705, "mean_strain_in_plane_percent": -1.91, "strain_along_growth_axis_percent": 1.57, "mean_tensile_stress_in_plane_GPa": -2.9, "mean_bond_lengths_A": {"Ge–Ge": 2.438, "Ge–Sn": 2.561}, "band_gap_eV": {"HSE06": 0.626, "HSE06 with spin–orbit coupling": 0.521}, "HSE06_valleys_above_conduction_edge_eV": {"L": [0.0, 0.01, 0.01, 0.0], "Γ": [0.1], "Δ": [0.13, 0.13, 0.44], "X": [0.26, 0.3, 0.58]}, "splitting_of_top_two_valence_bands_from_its_parents_under_this_strain_eV": 0.129, "small_cells_own_highest_level_above_the_valence_edge_eV": 0.012, "structure_before_relaxing": {"cell_A": [[7.914, 0.0, 0.0], [0.0, 7.914, 0.0], [0.0, 0.0, 11.619]], "symbols": ["Ge", "Ge", "Ge", "Ge", "Ge", "Ge", "Ge", "Ge", "Ge", "Ge", "Ge", "Ge", "Ge", "Ge", "Ge", "Ge", "Ge", "Ge", "Ge", "Ge", "Ge", "Sn", "Ge", "Ge", "Ge", "Ge", "Ge", "Ge", "Ge", "Ge", "Ge", "Sn"], "positions_A": [[0.0, 0.0, 0.726], [1.978, 0.0, 2.179], [1.978, 1.978, 3.631], [0.0, 1.978, 5.083], [0.0, 0.0, 6.536], [1.978, 0.0, 7.988], [1.978, 1.978, 9.44], [0.0, 1.978, 10.893], [0.0, 3.957, 0.726], [1.978, 3.957, 2.179], [1.978, 5.935, 3.631], [0.0, 5.935, 5.083], [0.0, 3.957, 6.536], [1.978, 3.957, 7.988], [1.978, 5.935, 9.44], [0.0, 5.935, 10.893], [3.957, 0.0, 0.726], [5.935, 0.0, 2.179], [5.935, 1.978, 3.631], [3.957, 1.978, 5.083], [3.957, 0.0, 6.536], [5.935, 0.0, 7.988], [5.935, 1.978, 9.44], [3.957, 1.978, 10.893], [3.957, 3.957, 0.726], [5.935, 3.957, 2.179], [5.935, 5.935, 3.631], [3.957, 5.935, 5.083], [3.957, 3.957, 6.536], [5.935, 3.957, 7.988], [5.935, 5.935, 9.44], [3.957, 5.935, 10.893]]}, "structure_after_relaxing": {"cell_A": [[7.914, 0.0, 0.0], [0.0, 7.914, 0.0], [0.0, 0.0, 11.589]], "symbols": ["Ge", "Ge", "Ge", "Ge", "Ge", "Ge", "Ge", "Ge", "Ge", "Ge", "Ge", "Ge", "Ge", "Ge", "Ge", "Ge", "Ge", "Ge", "Ge", "Ge", "Ge", "Sn", "Ge", "Ge", "Ge", "Ge", "Ge", "Ge", "Ge", "Ge", "Ge", "Sn"], "positions_A": [[0.002, 0.0, 0.722], [1.962, 0.016, 2.197], [1.962, 1.995, 3.622], [0.015, 1.994, 5.046], [0.078, 0.013, 6.416], [1.959, 0.021, 7.931], [1.976, 1.981, 9.416], [0.015, 1.994, 10.889], [0.02, 3.958, 0.743], [1.963, 3.942, 2.197], [1.977, 5.919, 3.601], [0.014, 5.916, 5.048], [-0.001, 3.937, 6.501], [1.962, 3.941, 7.944], [1.897, 5.941, 9.327], [0.026, 5.92, 10.879], [3.957, 0.086, 0.805], [5.953, 0.016, 2.196], [5.952, 1.98, 3.642], [3.941, 1.994, 5.046], [3.871, -0.001, 6.438], [5.946, 0.016, 7.948], [5.93, 2.06, 9.505], [3.936, 1.998, 10.902], [3.944, 3.879, 0.827], [5.955, 3.943, 2.196], [5.936, 5.935, 3.622], [3.941, 5.917, 5.047], [3.957, 3.955, 6.521], [5.951, 3.932, 7.954], [6.028, 5.843, 9.416], [3.941, 5.925, 10.884]]}}, "second_layer": {"material": "Si0.5Ge0.4375Sn0.0625", "cell": "one special quasirandom structure of 32 atoms", "unstrained_a_by_Vegards_law_A": 5.596, "mean_strain_in_plane_percent": 0.0, "strain_along_growth_axis_percent": -0.22, "mean_tensile_stress_in_plane_GPa": 0.2, "mean_bond_lengths_A": {"Ge–Ge": 2.454, "Ge–Sn": 2.576, "Si–Ge": 2.401, "Si–Si": 2.371, "Si–Sn": 2.539}, "band_gap_eV": {"HSE06": 0.967, "HSE06 with spin–orbit coupling": 0.896}, "HSE06_valleys_above_conduction_edge_eV": {"Δ": [0.07, 0.07, 0.0], "X": [0.14, 0.15, 0.11], "L": [0.37, 0.37, 0.38, 0.41], "Γ": [1.28]}, "splitting_of_top_two_valence_bands_from_its_parents_under_this_strain_eV": 0.0, "small_cells_own_highest_level_above_the_valence_edge_eV": 0.028, "structure_before_relaxing": {"cell_A": [[7.914, 0.0, 0.0], [0.0, 7.914, 0.0], [0.0, 0.0, 11.192]], "symbols": ["Ge", "Sn", "Si", "Si", "Ge", "Ge", "Si", "Si", "Ge", "Si", "Si", "Ge", "Si", "Ge", "Ge", "Ge", "Ge", "Si", "Si", "Si", "Si", "Sn", "Ge", "Si", "Si", "Si", "Ge", "Ge", "Si", "Ge", "Si", "Ge"], "positions_A": [[0.0, 0.0, 0.7], [1.978, 0.0, 2.098], [1.978, 1.978, 3.498], [0.0, 1.978, 4.896], [0.0, 0.0, 6.296], [1.978, 0.0, 7.694], [1.978, 1.978, 9.094], [0.0, 1.978, 10.492], [0.0, 3.957, 0.7], [1.978, 3.957, 2.098], [1.978, 5.935, 3.498], [0.0, 5.935, 4.896], [0.0, 3.957, 6.296], [1.978, 3.957, 7.694], [1.978, 5.935, 9.094], [0.0, 5.935, 10.492], [3.957, 0.0, 0.7], [5.935, 0.0, 2.098], [5.935, 1.978, 3.498], [3.957, 1.978, 4.896], [3.957, 0.0, 6.296], [5.935, 0.0, 7.694], [5.935, 1.978, 9.094], [3.957, 1.978, 10.492], [3.957, 3.957, 0.7], [5.935, 3.957, 2.098], [5.935, 5.935, 3.498], [3.957, 5.935, 4.896], [3.957, 3.957, 6.296], [5.935, 3.957, 7.694], [5.935, 5.935, 9.094], [3.957, 5.935, 10.492]]}, "structure_after_relaxing": {"cell_A": [[7.914, 0.0, 0.0], [0.0, 7.914, 0.0], [0.0, 0.0, 11.167]], "symbols": ["Ge", "Sn", "Si", "Si", "Ge", "Ge", "Si", "Si", "Ge", "Si", "Si", "Ge", "Si", "Ge", "Ge", "Ge", "Ge", "Si", "Si", "Si", "Si", "Sn", "Ge", "Si", "Si", "Si", "Ge", "Ge", "Si", "Ge", "Si", "Ge"], "positions_A": [[-0.107, 0.034, 0.631], [1.977, 0.013, 2.142], [1.985, 2.119, 3.579], [-0.008, 2.04, 4.849], [0.088, 0.034, 6.173], [2.009, 0.049, 7.672], [1.985, 1.991, 9.113], [0.024, 2.013, 10.463], [0.02, 3.919, 0.758], [2.01, 3.943, 2.12], [1.986, 5.799, 3.522], [0.023, 5.869, 4.868], [-0.016, 3.921, 6.278], [1.979, 3.912, 7.649], [1.988, 5.927, 9.056], [-0.026, 5.896, 10.467], [4.061, 0.032, 0.632], [5.934, 0.046, 2.106], [5.927, 1.989, 3.495], [3.962, 2.014, 4.875], [3.867, 0.037, 6.175], [5.91, -0.004, 7.678], [5.93, 2.099, 9.168], [3.933, 2.037, 10.488], [3.943, 3.917, 0.755], [5.909, 3.913, 2.096], [5.925, 5.93, 3.44], [3.93, 5.903, 4.898], [3.972, 3.923, 6.279], [5.935, 3.968, 7.645], [5.929, 5.82, 9.112], [3.985, 5.866, 10.495]]}}, "superlattice_before_relaxing": {"cell_A": [[7.914, 0.0, 0.0], [0.0, 7.914, 0.0], [0.0, 0.0, 34.135]], "symbols": ["Ge", "Ge", "Ge", "Ge", "Ge", "Ge", "Ge", "Ge", "Ge", "Ge", "Ge", "Ge", "Ge", "Ge", "Ge", "Ge", "Ge", "Ge", "Ge", "Ge", "Ge", "Sn", "Ge", "Ge", "Ge", "Ge", "Ge", "Ge", "Ge", "Ge", "Ge", "Sn", "Ge", "Ge", "Ge", "Ge", "Ge", "Ge", "Ge", "Ge", "Ge", "Ge", "Ge", "Ge", "Ge", "Ge", "Ge", "Ge", "Ge", "Sn", "Si", "Si", "Ge", "Ge", "Si", "Si", "Ge", "Si", "Si", "Ge", "Si", "Ge", "Ge", "Ge", "Ge", "Si", "Si", "Si", "Si", "Sn", "Ge", "Si", "Si", "Si", "Ge", "Ge", "Si", "Ge", "Si", "Ge", "Ge", "Sn", "Si", "Si", "Ge", "Si", "Si", "Ge", "Ge", "Si", "Si", "Si", "Si", "Si", "Ge", "Ge"], "positions_A": [[0.002, 0.0, 0.722], [1.962, 0.016, 2.197], [1.962, 1.995, 3.622], [0.015, 1.994, 5.046], [0.078, 0.013, 6.416], [1.959, 0.021, 7.931], [1.976, 1.981, 9.416], [0.015, 1.994, 10.889], [0.02, 3.958, 0.743], [1.963, 3.942, 2.197], [1.977, 5.919, 3.601], [0.014, 5.916, 5.048], [7.913, 3.937, 6.501], [1.962, 3.941, 7.944], [1.897, 5.941, 9.327], [0.026, 5.92, 10.879], [3.957, 0.086, 0.805], [5.953, 0.016, 2.196], [5.952, 1.98, 3.642], [3.941, 1.994, 5.046], [3.871, 7.913, 6.438], [5.946, 0.016, 7.948], [5.93, 2.06, 9.505], [3.936, 1.998, 10.902], [3.944, 3.879, 0.827], [5.955, 3.943, 2.196], [5.936, 5.935, 3.622], [3.941, 5.917, 5.047], [3.957, 3.955, 6.521], [5.951, 3.932, 7.954], [6.028, 5.843, 9.416], [3.941, 5.925, 10.884], [0.002, 0.0, 12.311], [1.962, 0.016, 13.787], [1.962, 1.995, 15.211], [0.015, 1.994, 16.636], [0.02, 3.958, 12.332], [1.963, 3.942, 13.786], [1.977, 5.919, 15.19], [0.014, 5.916, 16.637], [3.957, 0.086, 12.395], [5.953, 0.016, 13.786], [5.952, 1.98, 15.232], [3.941, 1.994, 16.635], [3.944, 3.879, 12.417], [5.955, 3.943, 13.785], [5.936, 5.935, 15.211], [3.941, 5.917, 16.636], [7.807, 0.034, 18.015], [1.977, 0.013, 19.526], [1.985, 2.119, 20.963], [7.906, 2.04, 22.233], [0.088, 0.034, 23.557], [2.009, 0.049, 25.056], [1.985, 1.991, 26.497], [0.024, 2.013, 27.847], [0.02, 3.919, 18.142], [2.01, 3.943, 19.504], [1.986, 5.799, 20.906], [0.023, 5.869, 22.252], [7.898, 3.921, 23.662], [1.979, 3.912, 25.033], [1.988, 5.927, 26.44], [7.888, 5.896, 27.851], [4.061, 0.032, 18.016], [5.934, 0.046, 19.49], [5.927, 1.989, 20.879], [3.962, 2.014, 22.259], [3.867, 0.037, 23.559], [5.91, 7.91, 25.062], [5.93, 2.099, 26.552], [3.933, 2.037, 27.872], [3.943, 3.917, 18.139], [5.909, 3.913, 19.48], [5.925, 5.93, 20.824], [3.93, 5.903, 22.282], [3.972, 3.923, 23.663], [5.935, 3.968, 25.029], [5.929, 5.82, 26.496], [3.985, 5.866, 27.879], [7.807, 0.034, 29.182], [1.977, 0.013, 30.694], [1.985, 2.119, 32.13], [7.906, 2.04, 33.401], [0.02, 3.919, 29.31], [2.01, 3.943, 30.671], [1.986, 5.799, 32.073], [0.023, 5.869, 33.42], [4.061, 0.032, 29.184], [5.934, 0.046, 30.658], [5.927, 1.989, 32.046], [3.962, 2.014, 33.426], [3.943, 3.917, 29.307], [5.909, 3.913, 30.647], [5.925, 5.93, 31.992], [3.93, 5.903, 33.45]]}, "superlattice_after_relaxing": {"cell_A": [[7.914, 0.0, 0.0], [0.0, 7.914, 0.0], [0.0, 0.0, 34.135]], "symbols": ["Ge", "Ge", "Ge", "Ge", "Ge", "Ge", "Ge", "Ge", "Ge", "Ge", "Ge", "Ge", "Ge", "Ge", "Ge", "Ge", "Ge", "Ge", "Ge", "Ge", "Ge", "Sn", "Ge", "Ge", "Ge", "Ge", "Ge", "Ge", "Ge", "Ge", "Ge", "Sn", "Ge", "Ge", "Ge", "Ge", "Ge", "Ge", "Ge", "Ge", "Ge", "Ge", "Ge", "Ge", "Ge", "Ge", "Ge", "Ge", "Ge", "Sn", "Si", "Si", "Ge", "Ge", "Si", "Si", "Ge", "Si", "Si", "Ge", "Si", "Ge", "Ge", "Ge", "Ge", "Si", "Si", "Si", "Si", "Sn", "Ge", "Si", "Si", "Si", "Ge", "Ge", "Si", "Ge", "Si", "Ge", "Ge", "Sn", "Si", "Si", "Ge", "Si", "Si", "Ge", "Ge", "Si", "Si", "Si", "Si", "Si", "Ge", "Ge"], "positions_A": [[0.0, 0.025, 0.706], [1.983, 0.006, 2.149], [1.992, 2.002, 3.559], [0.023, 1.993, 4.983], [0.084, 0.022, 6.383], [1.954, 0.023, 7.912], [1.974, 1.977, 9.402], [0.024, 1.993, 10.888], [-0.045, 3.922, 0.744], [1.985, 3.944, 2.103], [1.979, 5.905, 3.551], [0.024, 5.916, 5.021], [7.915, 3.928, 6.466], [1.958, 3.938, 7.926], [1.893, 5.944, 9.307], [0.036, 5.924, 10.875], [3.961, 0.022, 0.708], [5.935, 0.001, 2.154], [5.924, 1.962, 3.614], [3.935, 1.99, 5.036], [3.866, 7.907, 6.424], [5.95, 0.016, 7.933], [5.931, 2.061, 9.504], [3.926, 2.0, 10.899], [4.004, 3.926, 0.734], [5.931, 3.949, 2.214], [5.935, 5.946, 3.614], [3.932, 5.916, 5.024], [3.956, 3.955, 6.507], [5.956, 3.929, 7.94], [6.032, 5.84, 9.412], [3.932, 5.927, 10.876], [0.005, 0.001, 12.321], [1.965, 0.019, 13.807], [1.955, 1.973, 15.275], [-0.03, 2.001, 16.677], [0.045, 3.961, 12.33], [1.955, 3.946, 13.852], [1.981, 5.949, 15.255], [-0.036, 5.922, 16.646], [3.955, 0.088, 12.398], [5.951, 0.021, 13.793], [5.96, 2.018, 15.202], [3.986, 2.027, 16.644], [3.911, 3.88, 12.42], [5.955, 3.945, 13.729], [5.931, 5.906, 15.174], [3.99, 5.899, 16.664], [7.79, 0.003, 18.045], [1.981, 0.014, 19.525], [1.986, 2.135, 20.942], [7.909, 2.049, 22.225], [0.09, 0.04, 23.558], [2.009, 0.054, 25.065], [1.986, 1.993, 26.512], [0.03, 2.014, 27.866], [-0.011, 3.964, 18.129], [2.015, 3.954, 19.462], [1.992, 5.793, 20.899], [0.03, 5.866, 22.258], [7.9, 3.919, 23.67], [1.978, 3.908, 25.045], [1.989, 5.926, 26.45], [7.892, 5.889, 27.868], [4.074, 0.017, 18.023], [5.926, 0.035, 19.514], [5.923, 1.998, 20.874], [3.957, 2.022, 22.255], [3.864, 0.044, 23.564], [5.908, 7.911, 25.073], [5.93, 2.101, 26.575], [3.928, 2.042, 27.895], [3.968, 3.952, 18.098], [5.899, 3.935, 19.485], [5.918, 5.93, 20.853], [3.921, 5.9, 22.299], [3.969, 3.92, 23.675], [5.936, 3.965, 25.042], [5.928, 5.815, 26.514], [3.981, 5.857, 27.901], [7.813, 0.033, 29.194], [1.978, 0.005, 30.717], [1.983, 2.086, 32.193], [7.887, 1.997, 33.45], [0.033, 3.914, 29.34], [2.006, 3.936, 30.746], [1.983, 5.814, 32.137], [-0.01, 5.907, 33.457], [4.058, 0.031, 29.197], [5.936, 0.047, 30.657], [5.934, 1.976, 32.062], [3.988, 1.991, 33.454], [3.932, 3.912, 29.349], [5.916, 3.904, 30.665], [5.934, 5.934, 31.983], [3.97, 5.914, 33.458]]}, "run_times": ["r²SCAN+rVV10 relaxation of a strained layer in VASP, 2 runs (32 atoms): 1,513 to 2,156 s each on 16 vCPUs (AMD EPYC).", "r²SCAN and HSE06 levels of a strained layer in VASP, 2 runs (32 atoms): 2,012 to 3,606 s each on 16 vCPUs (AMD EPYC).", "r²SCAN levels of a strained layer, without and with spin–orbit coupling, in VASP, 2 runs (32 atoms): 674 to 1,006 s each on 16 vCPUs (AMD EPYC).", "r²SCAN relaxation of the superlattice in VASP (96 atoms): 2,554 s on 60 vCPUs (AMD EPYC)."]}